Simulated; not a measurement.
{"property": "formation energy and charge levels of a defect in a 2D semiconductor or insulator", "host": "monolayer phosphorene (black phosphorus)", "formula": "P", "defect": "H on a site of P", "symbol": "H_P", "series": ["Atoms on a site of P, in monolayer phosphorene, with what is put in changing", "Monolayers with H on the site of an atom, with the host changing"], "method": "Plane-wave PAW DFT in our DFT code, on a free-standing monolayer that repeats only in its plane, with no symmetry and no vibrations. r²SCAN+rVV10 made 81 rough relaxations in a cell of 48 sites at one k-point, from different sites, remade bonds, random moves and net spins, and from the lowest neutral shapes among 120 relaxations in the learned potential PET-MAD and in another. r²SCAN+rVV10 relaxed the lowest few at each charge in the main cell of 144 sites at Γ, and HSE06, which has no dispersion here, relaxed the lowest few of those, and each charge's shape at the next. r²SCAN+rVV10 also tried HSE06's lowest. rev-vdW-DF2 relaxed only r²SCAN+rVV10's lowest, or failing that HSE06's. Each of these three functionals has its own lattice, which is held. Forces were brought under 0.025 eV/Å. The charges from −2 to +2 were tried. The screened hybrid is a single point on HSE06's structure. It is r²SCAN with a share of exact exchange that follows the sheet's calculated screening, from 7% at short range to 100% at long range. Spin–orbit coupling is only in the values that name it, which are single points with any moment along the normal. Each listed charge's lowest state in the main cell was tested by our DFT code's search for lower electronic states. A charged cell is corrected to a lone defect by our own form of the dielectric-slab correction (after Komsa and others, Phys. Rev. X 4, 031044), with r²SCAN+rVV10's static polarisabilities and the far atoms' potentials.", "lab_check_and_known_error": "This kind missed its lab check for levels, sites and ionisation energies, and passed it for the type of doping. The levels were measured by tunnelling in Mo and W dichalcogenides on substrates, while these sheets are free, and are themselves uncertain by 0.1 to 0.35 eV. With spin–orbit shifts added, HSE06's one-electron levels missed 21 measured depths by 0.30 eV on average (14% of the gap, against a mark of 10%), mostly by being shallower, and ordered 87% of clearly different pairs rightly. Its charge transition levels missed 12 by 0.29 eV (15%), the screened hybrid's by 0.27 (14%), and both ordered only 55% rightly. HSE06 had the measured type of doping in 24 of 26 cases, and the site, shape or spin in 10 of 14, some of them measured on thicker crystals, and two hosts' ionisation energies missed by 3% on average. Before doubtful measurements were set aside those were 25 of 29, 10 of 15 and, for three hosts, 6%. No formation energy was checked against a measurement. In r²SCAN+rVV10, and mostly in Mo and W dichalcogenides, a cell about twice as large moved formation energies and levels by 0.02 eV on average (under 1% of the mean energy or gap), though a shallow carrier's can move by 0.2. In that functional VASP repeated 49 formation energies to 0.02 eV on average (0.7% of their mean size), and 99 levels to under 0.01 eV (0.3% of the gap). In 59 cases from across this kind, a search with three times the starts found an HSE06 state that was over 0.1 eV lower (4% of a typical gap) at 10 of 195 charges, by up to 0.85 eV, though at none in a Mo or W dichalcogenide.", "definitions": "A defect counts as named while its guests stay near their sites and no other atom leaves its own by most of a bond. Other defects of the same atoms, such as swaps, weren't searched in full. Charge transition levels are thermodynamic, between the lowest shapes and spins found at each charge, and include the weakly screened energy of charging a sheet in vacuum. Of the band gaps, only the screened hybrid's and G₀W₀'s have that energy too, so a level just beyond another method's edge (a negative depth) can be inside a free sheet's gap. The screened hybrid's depths can be a few tenths of an eV too large, as its gap is mostly wider than G₀W₀'s and lacks spin–orbit coupling. A substrate or a dielectric would narrow the gap, and make donors and acceptors shallower. A carrier spreads over the cell if its mean weight on the outer half of the atoms is over 60% of that on all. A charge that is only such a carrier isn't counted, and a method that doesn't hold a charge has no value for its levels. A defect that is positive at mid-gap acts as a donor, and one that is negative as an acceptor, while a neutral one may still be a deep trap. There two charges are given where a level lies within 0.1 eV, and a neutral defect's spread carrier counts as given up. The screening length is 2π times the in-plane polarisability. One-electron levels are Kohn–Sham eigenvalues above that method's valence band, aligned by the far atoms with no charge correction. They're among the ten bands on either side of the last filled one, less those that spread over the cell. Without spin or spin–orbit coupling each holds two electrons. HSE06's solid reservoirs have r²SCAN+rVV10's cells, which are scaled to its own minimum unless they hold layers, chains or molecules. In a limit that is rich in one of the host's elements, the monolayer sets the other's, and no further compound is considered. A method in which the monolayer is unstable against its elements has no such limits. Heights count from the bent sheet, and nearest atoms are in Å from the defect's middle, with z along the normal. Moments are Hirshfeld's. A small v is a vacancy.", "notes": ["At the charge +2, r²SCAN+rVV10 didn't hold a further hole at the defect.", "At the charge +1, r²SCAN+rVV10 didn't hold a further hole at the defect.", "In HSE06 the level to the charge -2 lies well inside the conduction band, and isn't listed.", "In the screened hybrid the charge -1 is stable over less than 0.15 eV, which is within the method's error."], "host_values": {"lattice_constants_Å": {"HSE06": [3.284, 4.583], "r²SCAN+rVV10": [3.288, 4.587], "rev-vdW-DF2": [3.309, 4.541]}, "bonds_in_HSE06_Å": {"P–P": [2.2, 2.23]}, "band_gap_eV": {"HSE06": 1.6, "screened hybrid": 2.15, "r²SCAN+rVV10": 1.03, "rev-vdW-DF2": 0.78, "r²SCAN+rVV10 with spin–orbit coupling": 1.03, "G₀W₀ from r²SCAN, on HSE06's structure": 2.18}, "valence_band_from_the_vacuum_eV": {"HSE06": -5.46, "screened hybrid": -5.76, "r²SCAN+rVV10": -5.2, "rev-vdW-DF2": -5.16, "r²SCAN+rVV10 with spin–orbit coupling": -5.2}, "static_screening_length_in_r²SCAN+rVV10_Å": 32.4}, "formation_energy_when_neutral_eV": {"from H₂ gas and black P": {"HSE06": 0.97, "r²SCAN+rVV10": 0.96, "rev-vdW-DF2": 0.86}, "with P from the monolayer itself": {"HSE06": 0.98, "r²SCAN+rVV10": 1.05, "rev-vdW-DF2": 0.97}}, "charge_with_the_Fermi_level_at_mid_gap": {"HSE06": "0", "screened hybrid": "0", "r²SCAN+rVV10": "0", "rev-vdW-DF2": "0"}, "charges_stable_within_the_gap": {"HSE06": [0], "screened hybrid": [0, -1]}, "charge_transition_levels": [{"transition": "(0/-1)", "caution": "Some of these results are doubtful; see the notes after them.", "from_the_vacuum_eV": {"HSE06": -3.59, "screened hybrid": -3.73, "r²SCAN+rVV10": -3.77, "r²SCAN+rVV10 with spin–orbit coupling": -3.77}, "above_the_valence_band_eV": {"HSE06": 1.87, "screened hybrid": 2.02, "r²SCAN+rVV10": 1.43, "r²SCAN+rVV10 with spin–orbit coupling": 1.43}, "below_the_conduction_band_eV": {"HSE06": -0.28, "screened hybrid": 0.13, "r²SCAN+rVV10": -0.4, "r²SCAN+rVV10 with spin–orbit coupling": -0.4}, "notes_on_the_results": {"caution": ["At the charge -1 the carrier is lower when spread over the cell in r²SCAN+rVV10, where a higher state that holds it is counted."]}}], "agreement_of_the_methods": "HSE06, r²SCAN+rVV10 and rev-vdW-DF2 agree on the sign of the formation energy from the elements, and span 0.11 eV, or 11% of the largest. HSE06, screened hybrid, r²SCAN+rVV10 and rev-vdW-DF2 agree on its charge at mid-gap. From the vacuum, the 3 functionals' (0/-1) levels span 0.18 eV, or 11% of HSE06's gap.", "states": [{"charge": 0, "method": "HSE06", "net_spin_μB": 0, "structure": "One P lies 0.55 Å inwards and 0.77 Å sideways from a site of P, with 3 P at 2.20, 2.26 and 2.34 Å. One H lies 0.38 Å outwards and 1.18 Å sideways from a site of P, with 1 P at 1.42 Å. From it, that site's other neighbours are 1 P at 3.26 Å. Those two sites are 2.20 Å apart, in one plane of atoms. The sheet bends by 0.4 Å across the cell.", "Bader_charges_e": ["P -0.03", "H -0.47"], "one_electron_levels_in_the_gap_eV": {"HSE06": [], "r²SCAN+rVV10 with spin–orbit coupling": []}, "nearest_atoms": ["P -1.15 0.23 0.41", "H 0.98 0.31 1.53", "P 2.08 1.20 1.50", "P -3.09 -0.80 0.59", "P -1.36 1.74 -1.25", "P -0.14 -1.21 -1.12", "P 3.57 -0.40 1.34", "P 1.89 1.72 -0.68", "P 1.64 -2.51 -0.80", "P -4.61 0.79 0.81", "P -3.24 -1.60 -1.46", "P 1.68 -3.58 1.16"]}, {"charge": -1, "method": "HSE06", "net_spin_μB": 1, "structure": "One H lies 0.12 Å outwards and 1.00 Å sideways from a site of P, with 1 P at 1.42 Å. From it, that site's other neighbours are 2 P at 2.47 and 2.74 Å. The sheet bends by 0.2 Å across the cell.", "largest_moments_μB": ["P 0.30", "P 0.27", "P 0.09"], "Bader_charges_e": ["H -0.45"], "one_electron_levels_in_the_gap_eV": {"HSE06": ["0.81: up, filled, 98% on P", "0.17: down, filled, 97% on P"], "r²SCAN+rVV10 with spin–orbit coupling": ["0.02: filled", "0.71: filled"]}, "charge_correction_eV": 0.61, "nearest_atoms": ["H 0.40 0.30 1.16", "P 1.45 1.25 1.26", "P -1.96 0.94 0.80", "P -0.48 -1.09 -1.03", "P 3.00 -0.28 1.09", "P 1.26 1.92 -0.87", "P -3.68 -0.34 0.82"], "next_states_found": [{"higher_by_eV": {"HSE06": 0.14}, "net_spin_μB": 1, "structure": "One H lies 1.00 Å inwards and 0.50 Å sideways from a site of P, with 1 P at 1.42 Å. From it, that site's other neighbours are 2 P at 2.81 Å. The sheet bends by 0.2 Å across the cell."}]}], "lowest_neutral_shapes_of_the_search": [{"method": "r²SCAN+rVV10, roughly, in the small cell", "above_the_lowest_eV": 0.0, "net_spin_μB": 0, "structure": "One P lies 0.58 Å inwards and 0.78 Å sideways from a site of P, with 3 P at 2.19, 2.27 and 2.35 Å. One H lies 0.42 Å outwards and 1.24 Å sideways from a site of P, with 1 P at 1.42 Å. From it, that site's other neighbours are 1 P at 3.33 Å. Those two sites are 2.21 Å apart, in one plane of atoms. The sheet bends by 0.3 Å across the cell."}, {"method": "r²SCAN+rVV10, roughly, in the small cell", "above_the_lowest_eV": 0.63, "net_spin_μB": 0, "structure": "One P lies 1.25 Å inwards and 0.36 Å sideways from a site of P, with 3 P at 2.23, 2.26 and 2.29 Å. One H lies 0.48 Å outwards and 1.27 Å sideways from a site of P, with 1 P at 1.42 Å. From it, that site's other neighbours are 1 P at 2.48 Å. Those two sites are 2.25 Å apart. The sheet bends by 0.3 Å across the cell."}, {"method": "r²SCAN+rVV10, roughly, in the small cell", "above_the_lowest_eV": 0.85, "net_spin_μB": 0, "structure": "One H lies 0.84 Å inwards and 0.68 Å sideways from a site of P, with 1 P at 1.42 Å. From it, that site's other neighbours are 2 P at 2.96 Å."}, {"method": "r²SCAN+rVV10, roughly, in the small cell", "above_the_lowest_eV": 1.59, "net_spin_μB": 0, "structure": "One P lies 0.09 Å outwards and 1.12 Å sideways from a site of P, with 1 H at 1.42 Å and 2 P at 2.29 Å. From it, that site's other neighbours are 1 P at 3.11 Å. One H lies 0.46 Å inwards and 0.36 Å sideways from a site of P, with 1 P at 1.42 Å. From it, that site's other neighbours are 2 P at 2.41 and 2.80 Å. Those two sites are 2.20 Å apart, in one plane of atoms. The sheet bends by 0.2 Å across the cell."}], "run_times": ["r²SCAN+rVV10 single point in our DFT code (48 atoms): 12 s on 4 vCPUs (AMD EPYC).", "r²SCAN+rVV10 rough relaxations of the search, up to eight in turn, in our DFT code, 15 runs (48 atoms): 65 to 945 s each on 4 vCPUs (AMD EPYC, Intel Xeon).", "relaxations with a learned potential, and not DFT (48 atoms): 9 s on one shared H100.", "relaxations with the learned potential PET-MAD, and not DFT (48 atoms): 63 s on 16 vCPUs (Intel Xeon).", "r²SCAN+rVV10 single point in our DFT code, 5 runs (144 atoms): 41 to 142 s each on 16 vCPUs (AMD EPYC, Intel Xeon).", "r²SCAN+rVV10 relaxation in our DFT code, 12 runs (144 atoms): 149 to 919 s each on 16 vCPUs (AMD EPYC, Intel Xeon).", "HSE06 single point in our DFT code (144 atoms): 12 s on one H200.", "HSE06 relaxation in our DFT code, 5 runs (144 atoms): 17 to 34 s each on one H200.", "HSE06 relaxation in our DFT code, 3 runs (144 atoms): 437 to 1,180 s each on 16 vCPUs (AMD EPYC, Intel Xeon).", "HSE06 search for a lower electronic state in our DFT code, 2 runs (144 atoms): 37 to 40 s each on one H200.", "r²SCAN+rVV10 search for a lower electronic state in our DFT code, 2 runs (144 atoms): 160 to 358 s each on 16 vCPUs (AMD EPYC).", "screened hybrid single point in our DFT code (144 atoms): 36 s on one H200.", "screened hybrid single point with a search for a lower electronic state in our DFT code, 2 runs (144 atoms): 51 to 112 s each on one H200.", "rev-vdW-DF2 single point in our DFT code (144 atoms): 42 s on 16 vCPUs (AMD EPYC).", "rev-vdW-DF2 relaxation with a search for a lower electronic state in our DFT code, 3 runs (144 atoms): 146 to 638 s each on 16 vCPUs (AMD EPYC).", "r²SCAN+rVV10 spin–orbit single point in our DFT code (144 atoms): 17 s on one H200.", "r²SCAN+rVV10 spin–orbit single point with a search for a lower electronic state in our DFT code, 2 runs (144 atoms): 15 to 27 s each on one H200.", "HSE06 search for a lower electronic state in our DFT code (144 atoms): 914 s on 32 vCPUs (Intel Xeon).", "r²SCAN+rVV10 search for a lower electronic state in our DFT code, in which at least one calculation stopped for want of memory (144 atoms): 172 s on 16 vCPUs (AMD EPYC).", "r²SCAN+rVV10 search for a lower electronic state in our DFT code (144 atoms): 21 s on one H100.", "screened hybrid single point with a search for a lower electronic state in our DFT code (144 atoms): 82 s on one H100.", "r²SCAN+rVV10 spin–orbit single point with a search for a lower electronic state in our DFT code (144 atoms): 16 s on one H100."]}